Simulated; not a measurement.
{"formula": "BaPdAuSb2", "space_group": "P2_1/m", "property": "electric field gradients and quadrupole couplings", "method": {"name": "r²SCAN+rVV10", "program": "our DFT code", "known_error": "These runs use's own PAW data, which differ from the ground state's."}, "notes": ["The gradients are for atoms at rest. Vzz is the tensor's principal value of largest size. A coupling is the size of eQVzz/h, for the isotope's tabulated quadrupole moment Q (Stone, IAEA, INDC(NDS)-0833, 2021). A site's number counts its element's sites in the structure's order.", "Spin–orbit coupling is left out, which can move the gradients at and beside Au and Sb. In our tests it moved some heavy elements' by next to nothing, and Bi's in Bi₂Se₃ by over half."], "caution": "Some of these results are doubtful; see the notes after them.", "values": {"sites": {"Ba": {"Vzz_1e21_V_per_m2": 1.62, "asymmetry": 0.32, "isotope": "137Ba", "quadrupole_coupling_size_MHz": 9.23, "highest_NQR_line_MHz": 4.7}, "Pd": {"Vzz_1e21_V_per_m2": -2.23, "asymmetry": 0.06, "isotope": "105Pd", "quadrupole_coupling_size_MHz": 35.5, "highest_NQR_line_MHz": 10.6}, "Au": {"Vzz_1e21_V_per_m2": -4.28, "asymmetry": 0.06, "Vzz_axis": "at 53° to its shortest bond (to Sb)", "isotope": "197Au", "quadrupole_coupling_size_MHz": 56.6, "highest_NQR_line_MHz": 28.3}, "Sb1": {"Vzz_1e21_V_per_m2": -2.63, "asymmetry": 0.46, "isotope": "121Sb", "quadrupole_coupling_size_MHz": 34.5, "highest_NQR_line_MHz": 9.96}, "Sb2": {"Vzz_1e21_V_per_m2": -22.7, "asymmetry": 0.05, "isotope": "121Sb", "quadrupole_coupling_size_MHz": 298, "highest_NQR_line_MHz": 89.3}}}, "structure": {"cell": {"a": 4.83, "b": 4.801, "c": 10.79, "beta": 90.79}, "sites": [["Ba", "2e", 0.2444, 0.25, 0.247], ["Pd", "2e", 0.2514, 0.25, 0.6163], ["Au", "2e", 0.7832, 0.25, 0.0002], ["Sb", "2e", 0.2772, 0.25, 0.864], ["Sb", "2e", 0.7484, 0.25, 0.5004]], "relaxed_in": "r²SCAN+rVV10", "starting_structure": "a calculated one, made by putting other elements into a structure from the Materials Project or the Crystallography Open Database and relaxing it with the learned potential PET-OMat"}, "ground_state": {"method": "r²SCAN+rVV10", "program": "our DFT code", "energy_above_hull_meV_per_atom": 15, "magnetic_order": "none"}, "notes_on_the_results": {"notes": ["By Löwdin's projections in our DFT code, Au's d orbitals hold 9.69 electrons, and dxy + dx²−y² − (dxz + dyz)/2 − dz² is +0.01, with z along the axis of Vzz. These counts move charge from anions to cations, so they compare only between sites with like neighbours, and to about 0.03 electron. A positive imbalance makes Vzz more positive, but uneven p orbitals, which aren't counted, often outweigh it.", "The gradient at Pd is what is left of large parts that cancel. In our repeats of gradients over 0.3 × 10²¹ V/m² that passed our other checks, our DFT code's and VASP's sizes differed by over a quarter at 3 of 36 sites of Pd.", "The gradient at Au is less sure than the known error says. Those of linear gold(I) were 11 to 38% too small, and those of square-planar gold(III) up to 1.9 mm/s off, most of all where the measured one is near zero.", "At Ba, Pd, Sb1 and Sb2, a coarser mesh of k-points may change the gradient by up to a quarter, or by 0.04 × 10²¹ V/m² where it is small."]}, "run_times": {"this_property": ["Our DFT code, r²SCAN+rVV10 single point with electric field gradients (10 atoms, 1,584 k-points): 2.1 min on 16 vCPUs (Intel Xeon).", "Our DFT code, r²SCAN+rVV10 single point with electric field gradients on a coarser k-mesh as a check (10 atoms, 770 k-points): 6.1 min on 4 vCPUs (Intel Xeon).", "Our DFT code, r²SCAN+rVV10 single point (10 atoms, 360 k-points): 21 s on 16 vCPUs (AMD EPYC).", "Together these used 64 vCPU-minutes."]}}